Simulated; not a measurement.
{"formula": "MgCdO2", "space_group": "R3m", "property": "point defect", "of": {"defect": "Li on Cd's site"}, "method": {"name": "r²SCAN supercell at one k-point, searched from several starting structures in PBEsol, relaxed in VASP, given its energies by single points in our DFT code, corrected for its size, and set against HSE06's band edges", "program": "VASP 6.6.1 for the supercells' structures, with our DFT code for their energies, our DFT code for the band edges and the permittivity, and pydefect 0.10.1 for the correction", "known_error": "Twenty-four acceptors' levels were 0.26 eV from measured ones on average, and mostly too deep, and localised holes were up to 0.8 eV too deep; formation energies were 0.5 eV off for Schottky and Frenkel pairs, nearly all in halides, and a like calculation of neutral oxygen vacancies was 0.8 eV off. All those tests but the oxygen vacancies' had VASP's energies for the supercells, and not our DFT code's. The cells weren't relaxed again in our DFT code, which would usually change the energies only slightly. A capture's relaxation and emission peak are more sensitive to that."}, "notes": ["Charges from +1 to −1 were calculated, in a supercell of 64 atoms whose images lie 9.6 Å apart. There, at one mean-value k-point, away from Γ, VASP relaxed ten defect structures with PBEsol, and then, with r²SCAN, the best at each charge that the defect held. A relaxation stops, often at its first step in the second functional, once it is predicted to gain under 4 meV more in the first or 8 meV in the second, and that gain is counted. One that runs out of steps may have up to 50 meV left. The size correction (after Kumagai and Oba) uses a static permittivity of 7.1 to 8.0 by axis.", "Only the nearest neighbours are listed, so longer bonds may be left out.", "The remaining notes are on the crystal's structure and ground state.", "The gap of an oxide of Zn, Cd, In or tetravalent Sn in r²SCAN is often half the real one."], "caution": "Some of these results are doubtful; see the notes after them.", "structure": {"cell": {"a": 3.37, "c": 17.02}, "sites": [["Mg", "3a", 0, 0, 0], ["Cd", "3a", 0, 0, 0.4965], ["O", "3a", 0, 0, 0.3676], ["O", "3a", 0, 0, 0.8858]], "relaxed_in": "r²SCAN", "starting_structure": "a calculated one from the Alexandria database"}, "values": {"host_band_gap_eV": 2.17, "stable_charges": [0, -1], "further_charges_may_be_stable": true, "transition_levels": [{"charges": "0/-1", "above_valence_band_eV": 1.02, "below_conduction_band_eV": 1.15, "kind": "hole localised at the defect"}], "formation_energy_with_fermi_level_at_valence_band_top_eV": {"+1": null, "0": 1.2, "-1": 2.22}, "formation_energy_with_fermi_level_in_mid_gap_eV": 1.13, "growth_for_these_energies": {"favours_the_defect": "most", "chemical_potentials_from_elements_at_0_K_eV": {"Li": -2.43, "Cd": -1.41}, "in_equilibrium_with": ["the phases into which the crystal would decompose, in its place", "O₂ gas at 1000 K and 1 bar", "solid CdO from the Materials Project", "solid Li₂CdO₂ from OQMD"]}, "unpaired_electrons": {"0": 1, "-1": 0}, "capture_of_a_carrier": {"charge_before": 0, "captures": "electron", "zero_phonon_line_eV": 1.15, "relaxation_energy_eV": 0.87, "mean_phonon_energy_meV": 49, "huang_rhys_factor": 17.6, "classical_barrier_to_nonradiative_capture_eV": 0.02, "emission_peak_if_radiative_eV": null, "emission_width_at_300_K_eV": null}}, "ground_state": {"method": "r²SCAN", "program": "our DFT code", "energy_above_hull_meV_per_atom": 153, "magnetic_order": "none"}, "notes_on_the_results": {"notes": ["Aligned by the mean electrostatic potential, HSE06's valence-band top lies 0.71 eV below r²SCAN's, and its conduction-band bottom 0.26 eV above r²SCAN's, whose gap is 1.20 eV with the supercell's settings. Unless it is said below, a deep level stays put while those edges move, so its depth changes by that edge's shift.", "The formation energies and levels are from single points in our DFT code with r²SCAN, at the same k-point, on the structures that VASP relaxed: the perfect cell's and the defect's at charges of +1 and −1, and also as the trapped hole distorts it. The elements' energies are our DFT code's too, as the chemical potentials are. The structures, the spins, the orbitals that decide which states count and the relaxation that follows a capture are VASP's. So are r²SCAN's own gap and band edges above.", "At the level (0/−1) the hole is localised on a single O (one with 1 Li and 3 Mg neighbours). Its energy is taken from the orbital that it empties, in the distorted cell with that orbital filled, since r²SCAN would spread it out, and moves with the valence-band top from r²SCAN to HSE06. It isn't known whether the defect can turn positive, since no starting structure put a second hole into the first one's distortion.", "At a charge of −1, it has 4 O at 1.95 to 2.21 Å, where Cd had 4 O at 2.17 to 2.19 Å. At a charge of 0 the defect has the localised hole. 82% of its orbital is on one O. The O's 3 bonds to Mg, of 2.00 Å, lengthen by 0.07 Å, and its bond to Li, of 2.21 Å, lengthens by 0.74 Å. The O moves 0.36 Å relative to those neighbours.", "At a charge of +1 it or the atoms near it can rearrange, but the best such structure that was found didn't come out stable: it has 4 O at 1.88 to 1.98 Å, where Cd had 4 O at 2.17 to 2.19 Å, and lies 0.3 Å off the site, and 2 O atoms have moved 0.9 Å off their sites, and two O have formed a bond of 1.54 Å.", "These energies put the crystal 153 meV per atom above its competing phases of other formulas, so it is taken as level with them, which narrows the chemical potentials' range or fixes them.", "At a charge of 0 the defect can capture an electron from the conduction-band bottom, which frees 1.15 eV. The atoms then move, by 2.4 amu^½ Å in mass-weighted distance, and give 0.87 eV to phonons, so the emission peaks at 0.29 eV. Of that relaxation, 0.23 eV is the correction for the cell's size, mostly for the ions' polarisation beyond it. The motion and its forces are only those within the cell. By the forces that set off that motion, the phonons' mean energy is 49 meV, and so the Huang–Rhys factor is 18. That makes the band 0.49 eV wide at half its height in the cold, and 0.57 eV at 300 K. The two states' parabolas cross 0.02 eV up, which is the classical barrier to capture without light. Any error in HSE06's gap passes into these energies. Stiff modes rule the phonons' mean energy, so the Huang–Rhys factor is a lower bound. By these energies so much of what the capture frees goes to phonons that it would hardly give light, so its peak and width are only for information. In our tests in GaN, this method's emission peaks were 0.15 to 0.9 eV too low.", "Whether the perfect crystal traps a hole as deeply isn't known.", "O₂ is taken as no richer than at 1000 K and 1 bar, and all else is at 0 K. No growth is in equilibrium with so unstable a crystal. Its own atoms' chemical potentials are on average 0.15 eV higher than those that are used, and one element's may be many times that, which would shift the formation energies, but not the levels.", "With two or more holes, this defect may have a lower structure than the search found, since two O atoms can then bond, and not every pair was tried. So the values that this is likeliest to change aren't given, and the others are for the structures that were found.", "The remaining notes are on the crystal's structure and ground state.", "Another structure of this formula, one from OQMD in space group R-3m, lies 95 meV per atom below the crystal."]}, "run_times": {"this_property": ["Our DFT code, r²SCAN single point (4 atoms, 196 k-points): 5 s on 4 vCPUs (Intel Xeon).", "Our DFT code, HSE06 single point (4 atoms, 256 k-points): 11 s on 16 vCPUs (Intel Xeon).", "Our DFT code, r²SCAN single point with band energies (4 atoms, 432 k-points, bands at 4 k-points): 5 s on 4 vCPUs (Intel Xeon).", "Our DFT code, r²SCAN DFPT Γ-point phonons, permittivity and Born charges with their ground state (4 atoms, 500 k-points, further k-points of its own for the field's response): 18 s on 16 vCPUs (Intel Xeon).", "pydefect, finite-size charge corrections, 17 runs: 2 to 5 s each on 4 vCPUs, summing to 57 s.", "Our DFT code, r²SCAN single point, 4 runs (64 atoms, 1 k-point): from 30 s (charged cell) to 40 s on 4 vCPUs (Intel Xeon), summing to 2.3 min.", "Our DFT code, r²SCAN single point with band energies (4 atoms, 432 k-points, bands at 26 k-points): 10 s on 4 vCPUs (Intel Xeon).", "Its runs, timed or not, include those on the perfect crystal, and any on an element, but not those behind its hull of competing phases."]}}